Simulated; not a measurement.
{"series": "The ions of WClₙ, in the gas", "what_changes": "the number of Cl ligands, n", "about": "These values are gathered from the members' own records, and the series may have further members that aren't given here. A pair of members is compared in the methods that have both. The methods disagree on it if two put it in opposite orders, each by more than any stated margin, and it's otherwise too close to tell if one is within that margin. Signs are counted likewise. A percentage is null where the mean size is within the margin. Agreement between methods doesn't show that they're right.", "quantities": [{"quantity": "the vertical ionisation energy, in eV", "methods_and_checks": ["Single points in PySCF, in a triple-zeta basis with diffuse functions (quadruple zeta for CCSD(T)), on ωB97X-D3(BJ) structures, with a shared spin–orbit shift and, unless the value is vertical, zero-point energy. A member may never have been made. The check that follows covers only the members that are marked as within it. On 24 measured vertical ionisation energies of transition metals' compounds (d⁰ and d¹⁰ halides and oxides, metallocenes and two carbonyls), ωB97M-V is off by a mean of 0.22 eV (2.3%), which passes the limit of 5% that was set beforehand, as do its trends."], "members": [{"member": "WCl", "note": "The spin–orbit shift, which is only rough for a transition metal's ions, is 0.10 eV for this value.", "ωB97M-V": 8.08, "PBE0-D3(BJ)": 8.16, "r²SCAN-D4": 8.16, "B2GP-PLYP-D3(BJ)": 8.02, "CCSD(T)": 8.07}, {"member": "WCl2", "note": "The triplet of WCl2 lies too close to its quintet to be sure of its spin.", "ωB97M-V": 8.3, "PBE0-D3(BJ)": 8.29, "r²SCAN-D4": 8.16, "B2GP-PLYP-D3(BJ)": 8.17, "CCSD(T)": 8.21}, {"member": "WCl3", "ωB97M-V": 8.54, "PBE0-D3(BJ)": 8.47, "r²SCAN-D4": 8.28, "B2GP-PLYP-D3(BJ)": 8.34, "CCSD(T)": 8.43}, {"member": "WCl4", "ωB97M-V": 8.52, "PBE0-D3(BJ)": 8.37, "r²SCAN-D4": 8.2, "B2GP-PLYP-D3(BJ)": 8.2, "CCSD(T)": 8.32}, {"member": "WCl5", "ωB97M-V": 8.97, "PBE0-D3(BJ)": 8.68, "r²SCAN-D4": 8.4, "B2GP-PLYP-D3(BJ)": 8.47, "CCSD(T)": 8.68}, {"member": "WCl6", "ωB97M-V": 11.26, "PBE0-D3(BJ)": 10.8, "r²SCAN-D4": 10.53, "B2GP-PLYP-D3(BJ)": 11.09, "CCSD(T)": 11.06}], "agreement": {"margin": 0.05, "all methods": {"on_each_member's_sign": {"agree": 6, "disagree": 0}, "on_each_pair's_order": {"agree": 11, "disagree": 0, "too_close_to_tell": 4}}, "PBE0-D3(BJ) against ωB97M-V": {"on_each_member's_sign": {"agree": 6, "disagree": 0}, "on_each_pair's_order": {"agree": 14, "disagree": 0, "too_close_to_tell": 1}, "mean_difference": -0.15, "mean_absolute_difference_as_percent_of_the_mean_size": 2.0, "mean_absolute_difference_in_changes_between_members_as_percent_of_their_mean_size": 20.2}, "r²SCAN-D4 against ωB97M-V": {"on_each_member's_sign": {"agree": 6, "disagree": 0}, "on_each_pair's_order": {"agree": 11, "disagree": 0, "too_close_to_tell": 4}, "mean_difference": -0.323, "mean_absolute_difference_as_percent_of_the_mean_size": 3.9, "mean_absolute_difference_in_changes_between_members_as_percent_of_their_mean_size": 30.1}, "B2GP-PLYP-D3(BJ) against ωB97M-V": {"on_each_member's_sign": {"agree": 6, "disagree": 0}, "on_each_pair's_order": {"agree": 13, "disagree": 0, "too_close_to_tell": 2}, "mean_difference": -0.23, "mean_absolute_difference_as_percent_of_the_mean_size": 2.6, "mean_absolute_difference_in_changes_between_members_as_percent_of_their_mean_size": 15.6}, "CCSD(T) against ωB97M-V": {"on_each_member's_sign": {"agree": 6, "disagree": 0}, "on_each_pair's_order": {"agree": 14, "disagree": 0, "too_close_to_tell": 1}, "mean_difference": -0.15, "mean_absolute_difference_as_percent_of_the_mean_size": 1.7, "mean_absolute_difference_in_changes_between_members_as_percent_of_their_mean_size": 10.2}}}, {"quantity": "the adiabatic ionisation energy, in eV", "methods_and_checks": ["Single points in PySCF, in a triple-zeta basis with diffuse functions (quadruple zeta for CCSD(T)), on ωB97X-D3(BJ) structures, with a shared spin–orbit shift and, unless the value is vertical, zero-point energy. A member may never have been made. Each ion has the lowest form that any start reached. Other isomers weren't searched for, and may lie lower. The check that follows covers only the members that are marked as within it. On 23 measured adiabatic ionisation energies of transition metals' compounds (small oxides, carbonyls, Cp compounds and three monofluorides), ωB97M-V is off by a mean of 0.22 eV (2.9%), which passes the limit of 5% that was set beforehand, as do its trends."], "members": [{"member": "WCl", "note": "The spin–orbit shift, which is only rough for a transition metal's ions, is 0.11 eV for this value.", "ωB97M-V": 7.91, "PBE0-D3(BJ)": 7.97, "r²SCAN-D4": 7.98, "B2GP-PLYP-D3(BJ)": 7.84, "CCSD(T)": 7.91}, {"member": "WCl2", "note": "The triplet of WCl2 lies too close to its quintet to be sure of its spin.", "ωB97M-V": 8.04, "PBE0-D3(BJ)": 8.02, "r²SCAN-D4": 7.92, "B2GP-PLYP-D3(BJ)": 7.91, "CCSD(T)": 7.98}, {"member": "WCl3", "note": "The singlet of WCl3⁺ lies too close to its triplet to be sure of its spin.", "ωB97M-V": 8.31, "PBE0-D3(BJ)": 8.22, "r²SCAN-D4": 8.07, "B2GP-PLYP-D3(BJ)": 8.13, "CCSD(T)": 8.25}, {"member": "WCl4", "ωB97M-V": 8.25, "PBE0-D3(BJ)": 8.09, "r²SCAN-D4": 7.96, "B2GP-PLYP-D3(BJ)": 7.98, "CCSD(T)": 8.13}, {"member": "WCl5", "ωB97M-V": 8.82, "PBE0-D3(BJ)": 8.55, "r²SCAN-D4": 8.33, "B2GP-PLYP-D3(BJ)": 8.41, "CCSD(T)": 8.62}, {"member": "WCl6", "ωB97M-V": 10.16, "PBE0-D3(BJ)": 10.06, "r²SCAN-D4": 10.06, "B2GP-PLYP-D3(BJ)": 10.13, "CCSD(T)": 10.2}], "agreement": {"margin": 0.05, "all methods": {"on_each_member's_sign": {"agree": 6, "disagree": 0}, "on_each_pair's_order": {"agree": 12, "disagree": 1, "too_close_to_tell": 2}}, "PBE0-D3(BJ) against ωB97M-V": {"on_each_member's_sign": {"agree": 6, "disagree": 0}, "on_each_pair's_order": {"agree": 14, "disagree": 0, "too_close_to_tell": 1}, "mean_difference": -0.0967, "mean_absolute_difference_as_percent_of_the_mean_size": 1.4, "mean_absolute_difference_in_changes_between_members_as_percent_of_their_mean_size": 15.2}, "r²SCAN-D4 against ωB97M-V": {"on_each_member's_sign": {"agree": 6, "disagree": 0}, "on_each_pair's_order": {"agree": 12, "disagree": 1, "too_close_to_tell": 2}, "mean_difference": -0.195, "mean_absolute_difference_as_percent_of_the_mean_size": 2.5, "mean_absolute_difference_in_changes_between_members_as_percent_of_their_mean_size": 25.6}, "B2GP-PLYP-D3(BJ) against ωB97M-V": {"on_each_member's_sign": {"agree": 6, "disagree": 0}, "on_each_pair's_order": {"agree": 15, "disagree": 0}, "mean_difference": -0.182, "mean_absolute_difference_as_percent_of_the_mean_size": 2.1, "mean_absolute_difference_in_changes_between_members_as_percent_of_their_mean_size": 18.7}, "CCSD(T) against ωB97M-V": {"on_each_member's_sign": {"agree": 6, "disagree": 0}, "on_each_pair's_order": {"agree": 15, "disagree": 0}, "mean_difference": -0.0667, "mean_absolute_difference_as_percent_of_the_mean_size": 0.9, "mean_absolute_difference_in_changes_between_members_as_percent_of_their_mean_size": 11.4}}}, {"quantity": "the adiabatic electron affinity, in eV", "methods_and_checks": ["Single points in PySCF, in a triple-zeta basis with diffuse functions (quadruple zeta for CCSD(T)), on ωB97X-D3(BJ) structures, with a shared spin–orbit shift and, unless the value is vertical, zero-point energy. A member may never have been made. Each ion has the lowest form that any start reached. Other isomers weren't searched for, and may lie lower. The check that follows covers only the members that are marked as within it. On 36 measured adiabatic electron affinities of transition metals' compounds (mostly oxides and carbonyls, with only two halides), ωB97M-V is off by a mean of 0.20 eV (9.8%), which passes the limit of 12% that was set beforehand, as do its trends."], "members": [{"member": "WCl", "note": "The spin–orbit shift, which is only rough for a transition metal's ions, is 0.25 eV for this value.", "ωB97M-V": 1.68, "PBE0-D3(BJ)": 1.35, "r²SCAN-D4": 1.28, "B2GP-PLYP-D3(BJ)": 1.55, "CCSD(T)": 1.67}, {"member": "WCl2", "note": "The methods disagree on the spin of WCl2⁻: the sextet is lower in PBE0-D3(BJ) and r²SCAN-D4, by up to 0.41 eV. The relaxed WCl2⁻ is taken as the quartet in every method. The triplet of WCl2 lies too close to its quintet to be sure of its spin.", "ωB97M-V": 2.15, "PBE0-D3(BJ)": 1.78, "r²SCAN-D4": 1.65, "B2GP-PLYP-D3(BJ)": 2.03, "CCSD(T)": 2.07}, {"member": "WCl3", "ωB97M-V": 1.84, "PBE0-D3(BJ)": 1.79, "r²SCAN-D4": 1.73, "B2GP-PLYP-D3(BJ)": 1.74, "CCSD(T)": 1.85}, {"member": "WCl4", "ωB97M-V": 2.3, "PBE0-D3(BJ)": 2.12, "r²SCAN-D4": 1.97, "B2GP-PLYP-D3(BJ)": 2.1, "CCSD(T)": 2.26}, {"member": "WCl5", "ωB97M-V": 3.58, "PBE0-D3(BJ)": 3.3, "r²SCAN-D4": 3.12, "B2GP-PLYP-D3(BJ)": 3.27, "CCSD(T)": 3.46}, {"member": "WCl6", "ωB97M-V": 4.44, "PBE0-D3(BJ)": 4.06, "r²SCAN-D4": 3.84, "B2GP-PLYP-D3(BJ)": 3.96, "CCSD(T)": 4.19}], "agreement": {"margin": 0.05, "all methods": {"on_each_member's_sign": {"agree": 6, "disagree": 0}, "on_each_pair's_order": {"agree": 14, "disagree": 1}}, "PBE0-D3(BJ) against ωB97M-V": {"on_each_member's_sign": {"agree": 6, "disagree": 0}, "on_each_pair's_order": {"agree": 14, "disagree": 0, "too_close_to_tell": 1}, "mean_difference": -0.265, "mean_absolute_difference_as_percent_of_the_mean_size": 9.9, "mean_absolute_difference_in_changes_between_members_as_percent_of_their_mean_size": 11.8}, "r²SCAN-D4 against ωB97M-V": {"on_each_member's_sign": {"agree": 6, "disagree": 0}, "on_each_pair's_order": {"agree": 14, "disagree": 1}, "mean_difference": -0.4, "mean_absolute_difference_as_percent_of_the_mean_size": 15.0, "mean_absolute_difference_in_changes_between_members_as_percent_of_their_mean_size": 15.8}, "B2GP-PLYP-D3(BJ) against ωB97M-V": {"on_each_member's_sign": {"agree": 6, "disagree": 0}, "on_each_pair's_order": {"agree": 15, "disagree": 0}, "mean_difference": -0.223, "mean_absolute_difference_as_percent_of_the_mean_size": 8.4, "mean_absolute_difference_in_changes_between_members_as_percent_of_their_mean_size": 13.2}, "CCSD(T) against ωB97M-V": {"on_each_member's_sign": {"agree": 6, "disagree": 0}, "on_each_pair's_order": {"agree": 15, "disagree": 0}, "mean_difference": -0.0817, "mean_absolute_difference_as_percent_of_the_mean_size": 3.2, "mean_absolute_difference_in_changes_between_members_as_percent_of_their_mean_size": 8.7}}}, {"quantity": "the peak of the total cross section for ionisation by electrons, in Å²", "methods_and_checks": ["The binary-encounter-Bethe (BEB) model, on PySCF's Hartree–Fock orbitals with its threshold moved to DFT's ionisation energy, or on G₀W₀'s levels from ωB97X-D3(BJ). Both have core potentials beyond Ne. On 1 measured peak cross section of a transition metal's compound, BEB on Hartree–Fock's levels is off by 0.30 Å² (2.0%), but that is too few to judge."], "members": [{"member": "WCl", "BEB on Hartree–Fock's levels": 9.63, "BEB on G₀W₀'s levels": 10.7}, {"member": "WCl2", "note": "The triplet of WCl2 lies too close to its quintet to be sure of its spin.", "BEB on Hartree–Fock's levels": 11.3, "BEB on G₀W₀'s levels": 13.0}, {"member": "WCl3", "BEB on Hartree–Fock's levels": 13.7, "BEB on G₀W₀'s levels": 15.6}, {"member": "WCl4", "BEB on Hartree–Fock's levels": 16.0, "BEB on G₀W₀'s levels": 18.6}, {"member": "WCl5", "BEB on Hartree–Fock's levels": 18.4, "BEB on G₀W₀'s levels": 21.8}, {"member": "WCl6", "BEB on Hartree–Fock's levels": 21.6, "BEB on G₀W₀'s levels": 25.3}], "agreement": {"BEB on G₀W₀'s levels against BEB on Hartree–Fock's levels": {"on_each_member's_sign": {"agree": 6, "disagree": 0}, "on_each_pair's_order": {"agree": 15, "disagree": 0}, "mean_difference": 2.4, "mean_absolute_difference_as_percent_of_the_mean_size": 15.9, "mean_absolute_difference_in_changes_between_members_as_percent_of_their_mean_size": 22.7}}}, {"quantity": "the mean static electronic polarisability, in Å³", "methods_and_checks": ["ωB97M-V without its VV10 term, in PySCF, with all electrons in x2c-TZVPPall and diffuse functions. The polarisability is the electronic part alone, from the dipole in small static fields. The check that follows covers only the members that are marked as within it. On 16 measured polarisabilities (of hydrides, halides, three metallocenes and OsO4), ωB97M-V is off by a mean of 0.31 Å³ (3.6%), which passes the limit of 6% that was set beforehand, as do its trends."], "members": [{"member": "WCl", "ωB97M-V": 10.5}, {"member": "WCl2", "note": "The triplet of WCl2 lies too close to its quintet to be sure of its spin.", "ωB97M-V": 10.9}, {"member": "WCl3", "ωB97M-V": 12.3}, {"member": "WCl4", "ωB97M-V": 15.3}, {"member": "WCl5", "ωB97M-V": 18.8}, {"member": "WCl6", "ωB97M-V": 21.4}]}]}